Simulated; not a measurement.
{"formula": "Ba2Rh3IrGe4", "space_group": "P-4m2", "property": "electric field gradients and quadrupole couplings", "method": {"name": "r²SCAN", "program": "dft", "known_error": "These runs use's own PAW data, which differ from the ground state's."}, "notes": ["The gradients are for atoms at rest. Vzz is the tensor's principal value of largest size. A coupling is the size of eQVzz/h, for the isotope's tabulated quadrupole moment Q (Stone, IAEA, INDC(NDS)-0833, 2021). A site's number counts its element's sites in the structure's order.", "Spin–orbit coupling is left out, which can move the gradients at and beside Ir. In our tests it moved some heavy elements' by next to nothing, and Bi's in Bi₂Se₃ by over half."], "caution": "Some of these results are doubtful; see the notes after them.", "structure": {"cell": {"a": 4.188, "c": 12.175}, "sites": [["Ba", "2g", 0, 0.5, 0.2508], ["Rh", "1a", 0, 0, 0], ["Rh", "1b", 0.5, 0.5, 0], ["Rh", "1c", 0.5, 0.5, 0.5], ["Ir", "1d", 0, 0, 0.5], ["Ge", "2g", 0, 0.5, 0.603], ["Ge", "2g", 0, 0.5, 0.8985]], "relaxed_in": "r²SCAN", "starting_structure": "a guess, made by putting other elements into another crystal's structure, and relaxing or resizing it with learned potentials"}, "values": {"sites": {"Ba": {"Vzz_1e21_V_per_m2": -12.6, "asymmetry": 0.06, "isotope": "137Ba", "quadrupole_coupling_size_MHz": 72.2, "highest_NQR_line_MHz": 36.1}, "Rh1": {"Vzz_1e21_V_per_m2": 1.18, "asymmetry": 0.0}, "Rh2": {"Vzz_1e21_V_per_m2": 1.06, "asymmetry": 0.0}, "Rh3": {"Vzz_1e21_V_per_m2": 1.08, "asymmetry": 0.0}, "Ir": {"Vzz_1e21_V_per_m2": 10.3, "asymmetry": 0.0, "Vzz_axis": "along c", "isotope": "191Ir", "quadrupole_coupling_size_MHz": 204, "highest_NQR_line_MHz": 102}, "Ge1": {"Vzz_1e21_V_per_m2": 3.25, "asymmetry": 0.68, "isotope": "73Ge", "quadrupole_coupling_size_MHz": 15.4, "highest_NQR_line_MHz": 2.47}, "Ge2": {"Vzz_1e21_V_per_m2": 3.98, "asymmetry": 0.01, "isotope": "73Ge", "quadrupole_coupling_size_MHz": 18.9, "highest_NQR_line_MHz": 3.14}}}, "ground_state": {"method": "r²SCAN", "program": "dft", "energy_above_hull_meV_per_atom": 0, "magnetic_order": "none"}, "notes_on_the_results": {"notes": ["By Löwdin's projections in the DFT code, Ir's d orbitals hold 8.09 electrons, and dxy + dx²−y² − (dxz + dyz)/2 − dz² is −0.19, with z along the axis of Vzz. These counts move charge from anions to cations, so they compare only between sites with like neighbours, and to about 0.03 electron. A positive imbalance makes Vzz more positive, but uneven p orbitals, which aren't counted, often outweigh it.", "The gradient at Ir is less sure than the known error says.", "At Ba, Rh1, Rh2, Rh3, Ge1 and Ge2, a coarser mesh of k-points may change the gradient by up to a quarter, or by 0.04 × 10²¹ V/m² where it is small."]}, "run_times": {"this_property": ["r²SCAN single point with electric field gradients (10 atoms, 1,960 k-points): 3.0 min on 4 vCPUs (Intel Xeon).", "r²SCAN single point with electric field gradients on a coarser k-mesh as a check (10 atoms, 864 k-points): 69 s on 4 vCPUs (Intel Xeon).", "r²SCAN single point (10 atoms, 392 k-points): 48 s on 4 vCPUs (AMD EPYC).", "Together these used 20 vCPU-minutes."]}}